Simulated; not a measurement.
{"formula": "Mg3HgTe4", "space_group": "P-43m", "property": "second-order optical susceptibility", "method": {"name": "r²SCAN perturbation theory to third order, for the electrons at low frequency with the ions held, on the structure from r²SCAN+rVV10", "program": "The DFT code, with our own scripts for the figures over directions", "known_error": "In our tests on 17 crystals with gaps over 1.5 eV in r²SCAN, a main entry was typically 15% from the one measured with infrared light and at worst 3 times it, in NaNO₂, and small entries were far rougher."}, "notes": ["The response has local fields but no excitons, and keeps r²SCAN's own gap, which is about 1.6 eV on its k-mesh, though a mesh can miss the band edges.", "d is half of χ⁽²⁾, in Voigt's notation with x, y and z along a, b and c. Symmetry, and Kleinman's at low frequency, gives the entries that aren't listed, and all change sign in the inverted crystal.", "A powder's d is Kurtz and Perry's root mean square over orientations, which ignores phase matching. The largest d is a size, without its sign.", "A direction in square brackets is a lattice vector's.", "The tests that give the known error had no compound of Hg.", "The values leave out spin–orbit coupling.", "The remaining notes are on the crystal's structure and ground state.", "The gap in r²SCAN+rVV10 is typically 20 to 30% too narrow, by our tests.", "With spin–orbit coupling a gap in r²SCAN+rVV10 is usually too narrow, so it needn't be nearer the real one than the gap without."], "structure": {"cell": {"a": 6.459}, "sites": [["Mg", "3c", 0, 0.5, 0.5], ["Hg", "1a", 0, 0, 0], ["Te", "4e", 0.2538, 0.2538, 0.2538]], "relaxed_in": "r²SCAN+rVV10", "starting_structure": "a calculated one, made by putting other elements into a structure from the Materials Project or the Crystallography Open Database and relaxing it with the learned potential PET-OMat"}, "values": {"powder_d_pm_per_V": 30.6, "largest_d_with_pump_and_harmonic_polarised_alike_pm_per_V": 41.8, "light_polarised_for_that_d": "along [111]", "d_pm_per_V": {"d14": 36.2}, "refractive_index": 2.508, "miller_ratio_pm_per_V": 0.207}, "ground_state": {"method": "r²SCAN+rVV10", "program": "dft", "energy_above_hull_meV_per_atom": 10, "magnetic_order": "none"}, "notes_on_the_results": {"notes": ["Miller's ratio is the powder's d over the cube of the mean linear susceptibility. The run bounds its own numerical error at 0.22 pm/V in an entry of d."]}, "run_times": {"this_property": ["r²SCAN DFPT Raman tensors and χ⁽²⁾ with their ground state (8 atoms, 4×4×4 k-mesh, 7×7×7 k-mesh for the density and further k-points of its own for the field's response): 72 s on 16 vCPUs (AMD EPYC)."]}}